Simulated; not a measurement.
{"formula": "MgZnSe2", "space_group": "P3m1", "property": "point defect", "of": {"defect": "Li on Mg's site"}, "method": {"name": "r²SCAN+rVV10 supercell at one k-point, searched from several starting structures in PBEsol, corrected for its size, and set against HSE06's band edges", "program": "VASP 6.6.1, with our DFT code for the band edges and the permittivity, and pydefect 0.10.1 for the correction", "known_error": "Twenty-four acceptors' levels were 0.26 eV from measured ones on average, and mostly too deep, and localised holes were up to 0.8 eV too deep; formation energies were 0.5 eV off for Schottky and Frenkel pairs, nearly all in halides, and a like calculation of neutral oxygen vacancies was 0.8 eV off."}, "notes": ["Charges from +1 to −1 were calculated, in a supercell of 48 atoms whose images lie 10.6 Å apart. There, at one mean-value k-point, away from Γ, VASP relaxed nine defect structures with PBEsol, and then, with r²SCAN+rVV10, the best at each charge that the defect held. A relaxation stops, often at its first step in the second functional, once it is predicted to gain under 4 meV more in the first or 8 meV in the second, and that gain is counted. One that runs out of steps may have up to 50 meV left. The size correction (after Kumagai and Oba) uses a static permittivity of 8.0 to 8.1 by axis.", "The remaining notes are on the crystal's structure and ground state.", "The gap in r²SCAN+rVV10 is typically 20 to 30% too narrow, by our tests."], "caution": "Some of these results are doubtful; see the notes after them.", "values": {"host_band_gap_eV": 2.77, "stable_charges": [0, -1], "further_charges_may_be_stable": true, "transition_levels": [{"charges": "0/-1", "above_valence_band_eV": 0.56, "below_conduction_band_eV": 2.22, "kind": "hole localised at the defect"}], "formation_energy_with_fermi_level_at_valence_band_top_eV": {"+1": 1.45, "0": 1.01, "-1": 1.57}, "formation_energy_with_fermi_level_in_mid_gap_eV": 0.18, "growth_for_these_energies": {"favours_the_defect": "most", "chemical_potentials_from_elements_at_0_K_eV": {"Li": -2.1, "Mg": -2.88}, "in_equilibrium_with": ["the phases into which the crystal would decompose, in its place", "solid MgSe from the Materials Project", "solid Li₂Se from the Materials Project", "solid MgSe₂ from the Materials Project"]}, "unpaired_electrons": {"0": 1, "-1": 0}, "capture_of_a_carrier": {"charge_before": 0, "captures": "electron", "zero_phonon_line_eV": 2.22, "relaxation_energy_eV": 0.49, "mean_phonon_energy_meV": 30, "huang_rhys_factor": 16.2, "classical_barrier_to_nonradiative_capture_eV": 1.52, "emission_peak_if_radiative_eV": 1.73, "emission_width_at_300_K_eV": 0.4}}, "structure": {"cell": {"a": 4.086, "c": 6.706}, "sites": [["Mg", "1a", 0, 0, 0], ["Zn", "1b", "1/3", "2/3", 0.4989], ["Se", "1a", 0, 0, 0.6157], ["Se", "1b", "1/3", "2/3", 0.1341]], "relaxed_in": "r²SCAN+rVV10", "starting_structure": "a calculated one from the Open Quantum Materials Database"}, "ground_state": {"method": "r²SCAN+rVV10", "program": "our DFT code", "energy_above_hull_meV_per_atom": 33, "magnetic_order": "none"}, "notes_on_the_results": {"notes": ["Aligned by the mean electrostatic potential, HSE06's valence-band top lies 0.33 eV below r²SCAN+rVV10's, and its conduction-band bottom 0.21 eV above r²SCAN+rVV10's, whose gap is 2.23 eV with the supercell's settings. Unless it is said below, a deep level stays put while those edges move, so its depth changes by that edge's shift.", "At the level (0/−1) the hole is localised on a single Se (one with 1 Li, 2 Mg and 1 Zn neighbours). Its energy is taken from the orbital that it empties, in the distorted cell with that orbital filled, since r²SCAN would spread it out, and moves with the valence-band top from r²SCAN to HSE06. It isn't known whether the defect can turn positive, since no starting structure put a second hole into the first one's distortion.", "At a charge of −1, it has 4 Se at 2.45 to 2.52 Å, where Mg had 4 Se at 2.52 to 2.58 Å. At a charge of 0 the defect has the localised hole. 61% of its orbital is on one Se. The Se's bond to Zn, of 2.41 Å, lengthens by 0.08 Å, its bond to Li, of 2.45 Å, lengthens by 0.40 Å, and its 2 bonds to Mg, of 2.50 Å, lengthen by 0.09 Å. The Se moves 0.27 Å relative to those neighbours.", "At a charge of +1 it or the atoms near it can rearrange, but the best such structure that was found misses being stable by 0.43 eV where it comes nearest: it has 4 Se at 2.37 to 2.52 Å, where Mg had 4 Se at 2.52 to 2.58 Å, and lies 0.5 Å off the site, and 2 Se atoms have moved 0.8 to 0.9 Å off their sites, and two Se have formed a bond of 2.43 Å.", "These energies put the crystal 33 meV per atom above its competing phases of other formulas, so it is taken as level with them, which narrows the chemical potentials' range or fixes them.", "At a charge of 0 the defect can capture an electron from the conduction-band bottom, which frees 2.22 eV. The atoms then move, by 3.5 amu^½ Å in mass-weighted distance, and give 0.49 eV to phonons, so the emission peaks at 1.73 eV. Of that relaxation, 0.10 eV is the correction for the cell's size, mostly for the ions' polarisation beyond it. The motion and its forces are only those within the cell. By the forces that set off that motion, the phonons' mean energy is 30 meV, and so the Huang–Rhys factor is 16. That makes the band 0.29 eV wide at half its height in the cold, and 0.40 eV at 300 K. The two states' parabolas cross 1.5 eV up, which is the classical barrier to capture without light. Any error in HSE06's gap passes into these energies. Stiff modes rule the phonons' mean energy, so the Huang–Rhys factor is a lower bound. In our tests in GaN, this method's emission peaks were 0.15 to 0.9 eV too low.", "With the Fermi level less than 1.20 eV below the conduction-band bottom its energy is below zero, so it would form until it had pushed the Fermi level back.", "Only the nearest neighbours are listed, so longer bonds may be left out. HSE06 often makes so wide a gap too narrow, by a few tenths of an eV or, in the widest, by over 2 eV, so levels may lie further from one edge or both than is given, and one just inside the true gap may be missed. The edges' error also passes into the formation energies of charged states, and of those with a shallow or localised carrier.", "The remaining notes are on the crystal's structure and ground state.", "Another structure of this formula, one from Alexandria in space group Pna2_1, lies 9 meV per atom below the crystal."]}, "run_times": {"this_property": ["Our DFT code, r²SCAN single point, 2 runs (4 atoms): 5 s (450 k-points) and 6 s (144 k-points) on 4 vCPUs (AMD EPYC).", "Our DFT code, r²SCAN single point with band energies, 2 runs (4 atoms, 144 k-points): 4 s (bands at 4 k-points) and 6 s (bands at 82 k-points) on 4 vCPUs (AMD EPYC).", "Our DFT code, HSE06 single point (4 atoms, 144 k-points): 14 s on 16 vCPUs (AMD EPYC).", "Our DFT code, r²SCAN single point with band energies (4 atoms, 240 k-points, bands at 4 k-points): 7 s on 4 vCPUs (AMD EPYC).", "Our DFT code, r²SCAN DFPT Γ-point phonons, permittivity and Born charges with their ground state (4 atoms, 196 k-points, further k-points of its own for the field's response): 58 s on 4 vCPUs (AMD EPYC).", "pydefect, finite-size charge corrections, 15 runs: 2 to 4 s each on 4 vCPUs (AMD EPYC), summing to 40 s.", "Its runs, timed or not, include those on the perfect crystal, and any on an element, but not those behind its hull of competing phases."]}}